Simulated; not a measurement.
{"formula": "Li3SrNbN3", "space_group": "R-3", "property": "spin–orbit splittings at the band edges", "method": {"name": "r²SCAN with spin–orbit coupling", "program": "dft", "known_error": "In our tests on 11 semiconductors with no atom heavier than tellurium, r²SCAN's split-off energies were typically 5% under the measured ones (in Carrier and Wei, arXiv:cond-mat/0403409), while its gaps are usually too narrow, and its spin splittings have had only one test against measurement (Sakano et al., arXiv:1205.3005)."}, "notes": ["The bands, and so the gap, were made self-consistent with spin–orbit coupling, with no atom moved.", "The crystal has an inversion, which with time reversal keeps every level twofold, so no band's spins are split.", "Coordinates of k are in the reciprocal axes of the conventional cell.", "The remaining notes are on the crystal's structure and ground state.", "The gap in r²SCAN is typically 20 to 30% too narrow, by our tests."], "values": {"r²SCAN_gap_without_the_coupling_eV": 2.59, "r²SCAN_gap_with_the_coupling_eV": 2.57, "valence_top_at": "zone-boundary point k = (0.5, 0, 0.5)", "conduction_bottom_at": "Γ", "valence_spin_splitting_meV": 0, "valence_spin_splitting_coefficient_α_eV_Å": 0, "conduction_spin_splitting_meV": 0, "conduction_spin_splitting_coefficient_α_eV_Å": 0}, "structure": {"cell": {"a": 6.121, "c": 19.778}, "sites": [["Li", "18f", 0.0381, 0.4142, 0.3666], ["Sr", "6c", 0, 0, 0.1568], ["Nb", "6c", 0, 0, 0.4282], ["N", "18f", 0.0019, 0.6955, 0.407]], "relaxed_in": "r²SCAN", "starting_structure": "a calculated one from the Open Quantum Materials Database"}, "ground_state": {"method": "r²SCAN", "program": "dft", "energy_above_hull_meV_per_atom": 58, "magnetic_order": "none"}, "notes_on_the_results": {"notes": ["Without the coupling, neither edge is a threefold level that lies clear of the other bands, so no split-off energy is given."]}, "run_times": {"this_property": ["r²SCAN+SOC single point with band energies (16 atoms, 50 k-points, with a search for the band edges over many further k-points): 10 s on 16 vCPUs (Intel Xeon)."]}}